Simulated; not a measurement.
{"formula": "TiNbZnIn", "space_group": "Pmmm", "property": "orbital make-up of the electronic states", "method": {"name": "r²SCAN, with Löwdin's projections of the states", "program": "our DFT code", "known_error": "In our tests on 61 crystals, our DFT code and VASP agreed within 0.05 eV on a centre and 1 point on a share nine times in ten, but another choice of orbitals often changes a share by 10 to 60% of itself, and typically moves a centre by 0.1 eV, or by 0.3 for an early metal's d and 0.7 for a metal's p."}, "notes": ["Our DFT code projects the states on free atoms' orbitals, made orthogonal by Löwdin's method, and our own script averages over energy, so counts and shares are approximate.", "A shell's centre is the mean energy of the middle 80% of its filled states, over all its element's atoms, and its marks are the means around their 10% and 90% points. Its count includes its share of the bonds, so a formally empty shell has one too.", "In our tests against measurement (in arXiv:1505.05245 and arXiv:2007.11150), r²SCAN put the d states of Zn and Cd 1.6 to 3.2 eV too high.", "Energies are from the Fermi level, and states are counted down to −17 eV. A shell may have gaps between its marks, so its centre is a mean and needn't be a level. Weight in a distant band can pull a mark far out, and the centre too.", "Densities of states are of both spins, and are converged to about 5%, except beside narrow peaks and in dips. Those at the Fermi level are averaged over about 0.1 eV, so beside a steep edge they take in its tail.", "The rest of the states lies in shells that aren't named, such as most elements' outer s, or in no orbital, as between the atoms. Most metals' empty p shells aren't projected on, so their neighbours' counts and shares take in part of that weight.", "These states are calculated without spin–orbit coupling, which would split In 5p."], "values": {"filled_shells": {"Ti 3d": {"electrons_per_atom": 2.9, "centre_eV": -1.37, "lower_mark_eV": -3.9, "upper_mark_eV": -0.3}, "Nb 4d": {"electrons_per_atom": 4.6, "centre_eV": -1.69, "lower_mark_eV": -4.5, "upper_mark_eV": -0.5}, "Zn 3d": {"electrons_per_atom": 9.9, "centre_eV": -7.29, "lower_mark_eV": -7.5, "upper_mark_eV": -7.1}, "In 5s": {"electrons_per_atom": 1.2, "centre_eV": -6.47, "lower_mark_eV": -8.5, "upper_mark_eV": -3.3}, "In 5p": {"electrons_per_atom": 2.7, "centre_eV": -2.96, "lower_mark_eV": -6.4, "upper_mark_eV": -0.8}}, "states_at_the_fermi_level_per_eV_per_atom": 0.52, "mean_states_per_eV_per_atom_in_ranges_from_the_fermi_level": {"−1.5 to 0 eV": 0.85, "−0.3 to 0 eV": 0.61, "0 to 0.3 eV": 0.49, "0 to 1.5 eV": 0.57}, "shares_at_the_fermi_level_percent": {"Ti 3d": 50, "Nb 4d": 36, "In 5p": 7, "Zn 3d": 1, "the rest": 6}, "states_at_the_fermi_level_per_eV_per_atom_of_its_element": {"Ti 3d": 1.04, "Nb 4d": 0.76, "Zn 3d": 0.011, "In 5s": 0.007, "In 5p": 0.15}}, "structure": {"cell": {"a": 3.98, "b": 4.015, "c": 4.324}, "sites": [["Ti", "1a", 0, 0, 0], ["Nb", "1f", 0.5, 0.5, 0], ["Zn", "1g", 0, 0.5, 0.5], ["In", "1d", 0.5, 0, 0.5]], "relaxed_in": "r²SCAN", "starting_structure": "a calculated one from the Alexandria database"}, "ground_state": {"method": "r²SCAN", "program": "our DFT code", "energy_above_hull_meV_per_atom": 39, "magnetic_order": "none"}, "notes_on_the_results": {"notes": ["Within 1.5 eV of the Fermi level the density of states, per eV and atom and averaged over about 0.1 eV, is highest (1.18) at −0.80 eV. It stays above half of that from −2.48 to −0.12 eV, which reaches beyond those 1.5 eV. Within 1.5 eV of the Fermi level it is lowest (0.38) at +0.70 eV."]}, "run_times": {"this_property": ["Our DFT code, r²SCAN single point with density of states (4 atoms, 648 k-points, 4,080-point k-mesh for the density of states): 32 s on 4 vCPUs (AMD EPYC)."]}}